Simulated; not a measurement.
{"formula": "Sr3RhSn2", "space_group": "Pnma", "property": "Bader charges", "method": {"name": "r²SCAN, with Bader's analysis of the density", "program": "our DFT code", "known_error": "In our tests on over 100 crystals, our DFT code's and VASP's mean charges of an element differed by 0.01 e in the median, and by about 0.3 e at most, in perchlorates, where our DFT code's match a calculation with all the electrons."}, "notes": ["Sites are numbered by element in the order of the structure's list, and are given only where an element's atoms differ by 0.05 e or more.", "A Bader charge is not an oxidation state: in a salt it's usually smaller, and in an alloy it also counts how the atoms share the space.", "Our own script averages the atoms' charges, and gives any maximum of the density on a bond between two like atoms of a non-metal or metalloid to those atoms.", "Electrons between the atoms, as in an electride, count as an atom's unless the density has a maximum there.", "The values leave out spin–orbit coupling."], "values": {"mean_charges_e": {"Sr": 1.32, "Rh": -1.28, "Sn": -1.35}, "charges_of_unlike_sites_e": {"Sn1": -1.64, "Sn2": -1.06}, "mean_basin_volumes_Å3": {"Sr": 23.0, "Rh": 31.4, "Sn": 48.5}}, "structure": {"cell": {"a": 12.893, "b": 4.752, "c": 12.89}, "sites": [["Sr", "4c", 0.0664, 0.25, 0.1176], ["Sr", "4c", 0.2082, 0.25, 0.7983], ["Sr", "4c", 0.3924, 0.25, 0.0532], ["Rh", "4c", 0.1176, 0.25, 0.3584], ["Sn", "4c", 0.285, 0.25, 0.4855], ["Sn", "4c", 0.4612, 0.25, 0.8041]], "relaxed_in": "r²SCAN", "starting_structure": "a calculated one from the Alexandria database"}, "ground_state": {"method": "r²SCAN", "program": "our DFT code", "energy_above_hull_meV_per_atom": 83, "magnetic_order": "none"}, "run_times": {"this_property": ["Our DFT code, r²SCAN single point with Bader charges (24 atoms, 108 k-points): 42 s on 16 vCPUs (Intel Xeon)."]}}